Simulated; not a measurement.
{"reaction": "[YF₄(H₂O)₃]⁻ ⇌ [YF₄(OH)(H₂O)]²⁻ + H₂O + H⁺", "what": "Loss of a proton from Y(III) with 4 × fluoride, at a net charge of −1", "ligand": {"name": "fluoride", "as_a_neutral_molecule": "HF", "SMILES_without_its_movable_protons,_and_with_its_donors_numbered": "[F-:1]"}, "about": "An equilibrium in water at 25 °C and infinite dilution, of the sort that decides what wet etches, cleans and polishes dissolve and keep in solution. A complex here has one central atom, and is given in its lowest form found, with whatever number of bound waters that has. Ions and ligands are crossed to fill series, so many of these species would really precipitate, polymerise or react further, or form too slowly to be seen, and none of that is considered.", "series": ["Loss of a proton from M(III) with 4 × fluoride, at a net charge of −1", "Loss of a proton from Y(III) with 4 × L, at a net charge of −1", "Loss of a proton from Y(III) with n × fluoride, at a net charge of +3 − n", "Loss of a proton from Y(III) with 4 × fluoride, at a net charge of q"], "method": {"solvent": "There are two models of the water, both inside a continuum. The fuller one gives each solute 12 explicit outer waters, beyond any that are bound to its centre. The other has no outer waters. The continuum has no hydrogen bonds, and hydrates small or highly charged ions too weakly, so without outer waters a reaction that neutralises charge is often too favourable by many powers of ten.", "structures": "The learned potential OrbMol-v2, with a cheap continuum and corrections from DFT, searched the number of bound waters, the donors, the protons' places, the shape and the conformation. The lowest forms were then relaxed in B3LYP-D4 by PySCF, in C-PCM water with SMD's radii, with def2-SVP on H to F, def2-TZVP on heavier atoms (less the main groups' f functions), and diffuse functions on N, chalcogens and halogens. They were ranked by their free energy in ωB97M-V, the main method, less 8 kJ/mol for each bound water, which is our estimate of its gain from outer waters. The lowest was given outer waters, as were any close second and any likely form with one or two more bound waters, which may last only among outer ones. The lowest of those was then taken, by that method and the potential's vibrations, or by DFT's own where those were in doubt. It's used in every method. The model with no outer waters uses the form from which that cluster was begun, which needn't be its own lowest. Except under its clusters, a species is described below as it is with no outer waters.", "outer_waters": "The learned potential searched about 250 arrangements of the outer waters on that form, and B3LYP-D4 relaxed the whole of the likeliest cluster in which the solute keeps its protons and ligands. Its vibrations are from one-sided differences of DFT's forces, less the potential's estimate of their anharmonic error. A solute X has the chemical potential of X(H₂O)₁₂, less that of (H₂O)₁₂ at a twelfth of the liquid's concentration. One minimum so stands for the liquid's many arrangements. Bound waters may come off as it relaxes, which leaves more than 12 outer ones, and those further ones are subtracted at water's own chemical potential. The solute's conformation isn't searched again among the waters, so it may keep an inner hydrogen bond that they would really open. A free ligand, or an ion with only water's ligands, usually has the mean of two or three independent searches. Any CCSD(T) value with outer waters is ωB97M-V's, plus what CCSD(T) changes in the reaction without them, in which each proton is for this counted as H₃O⁺ less H₂O. There is none if a species has another form among the waters.", "free_energies": "All methods share the terms for nuclear motion: a rigid rotor with B3LYP-D4's unscaled harmonic vibrations, from differences of its forces, with Grimme's free-rotor entropy for modes under about 100 cm⁻¹. Small imaginary wavenumbers, which waters' nearly free turns often give, count as real. The terms include the spin's multiplicity and the symmetry number, which for a complex and its clusters is that of its donors on the nearest ideal polyhedron, halved if it's chiral and its ligand isn't. A linear complex has the whole molecule's, if that is larger. Other forms, conformers and orbital degeneracy aren't counted. Solutes are at 1 mol/L, and water is the pure liquid.", "stand_ins": "So it searched again, with a closed-shell element standing in for the centre, for the forms and outer waters of [YF₄(OH)(H₂O)₂]²⁻. DFT relaxed both results with the real element, and the second was taken if it was clearly lower or a new form.", "energies": "Final energies are single points by PySCF, in the def2-TZVPD basis with density fitting, in SMD's continuum of water at 25 °C, with SMD18's radii for Br and I and at least 2 Å for each metal. Elements past Kr have def2's scalar-relativistic core potentials, and there is no other relativity, no spin–orbit coupling and no counterpoise correction. The second continuum is C-PCM, with 1.2 times the van der Waals radii (1.32 Å for H, and at least 2.4 Å for metals) and no surface tensions. The values in a vacuum are on the same structures. There most ions with two or more negative charges don't bind their last electrons, which only the basis holds in. CCSD(T) is a composite estimate of its basis limit in a vacuum, with ωB97M-V's solvation energy added: Hartree–Fock in quadruple zeta, MP2's correlation extrapolated from triple and quadruple zeta (both by PySCF), and Psi4's DLPNO-CCSD(T) less its local MP2 in triple zeta, with its normal cut-offs, but for a tight one on pairs and looser ones on triples. The bases are jun-cc-pV(n+d)Z for H, B to F and Al to Cl, cc-pwCVnZ for the d block, and aug-cc-pwCVnZ less its highest diffuse shell for the heavier p block, with core potentials from Cu on. The d block's outer cores and the heavier p block's d shells are correlated, and other cores are frozen. On 14 small reactions of ours, the local approximation was 0.014 eV (0.6% of their mean size) from canonical CCSD(T) on average, and at most 0.04 eV (3%), and bound every complex a little too weakly.", "water": "With outer waters, a water molecule's chemical potential is the step from (H₂O)₁₂ to (H₂O)₁₃, by the means of about 16 searches of each. Without them, it's that of one molecule in the continuum, at 55.34 mol/L.", "protons": "With outer waters, the proton's chemical potential is calculated, as the step from (H₂O)₁₂ to H⁺(H₂O)₁₂. Without them it isn't calculated: its hydration free energy is −1112.5 kJ/mol, which Tissandier and colleagues derived from measurements (as given by Kelly, Cramer and Truhlar, J. Phys. Chem. B 111, 408).", "properties": "Charges, spins and Wiberg's bond orders are of ωB97M-V's orbitals in SMD, in intrinsic atomic orbitals that are built on the free atoms' Hartree–Fock orbitals. The frontier levels are that calculation's too, where the lowest empty one is often a diffuse state, and the dipole is about the centre of mass.", "tests": "Of 464 species that were searched again with twice the starts, 13 came out over 14 kJ/mol lower with outer waters, which is 2.5 powers of ten in a constant, and 13 as much higher. The largest fall was 25 kJ/mol. Of 925 searches of outer waters on ions that had several, 1 ended over 25 kJ/mol above their middle one, or the lower of two. Such a stray is left out, but wouldn't be noticed in a complex with a ligand, which nearly always has only one. In 189 reactions with no outer waters, ωB97M-V/def2-QZVPPD was 2.9 kJ/mol from the main method on average (4.2% of their free energies' mean size). In 189 reactions with no outer waters, ωB97M-V by Psi4 was 0.9 kJ/mol from the main method on average (1.3% of their free energies' mean size).", "runs": "The runs below include those on rival forms, whose warnings needn't apply to the forms that are used."}, "results": [{"model": "with 12 outer waters", "equation": "[YF₄(H₂O)₃]⁻ ⇌ [YF₄(OH)(H₂O)]²⁻ + H₂O + H⁺", "known_error": "Against 183 pKa values of complexes and oxoacids that were measured, or follow from measured constants, ωB97M-V's values with 12 outer waters were 1.6 powers of ten off on average (26% of their mean size), with a mean error of −0.3. The other methods' average misses were: PBE0-D3(BJ) 2.2, r²SCAN-D4 2.6, CCSD(T) 2.1 (on 81). Between like-charged cases that differ only in the ion or the ligand, the 1548 changes were off by 55% of their measured mean size, and 90% of the 1221 of a power of ten or more had the right sign. Within one oxidation state, the 563 changes were off by 80% of their measured mean size, and 85% of the 362 of a power of ten or more had the right sign. The check of ωB97M-V, whose marks were 2 powers of ten, 50% and 85%, was missed. For the 29 with this case's charges, the mean error was +0.0, with a standard deviation of 1.6. Too few have this ion or this ligand to give an error for those.", "scatter": "Independent searches of one solute's outer waters scatter by about 6 kJ/mol, which here is a standard deviation of about 1.4 in the value.", "pKa": {"ωB97M-V": 11.5, "PBE0-D3(BJ)": 7.4, "r²SCAN-D4": 9.1}, "agreement": "The 3 methods agree in sign, and span 4.1, or 36% of ωB97M-V's value. They share the structures and the model of the water, whose errors aren't in that spread."}, {"model": "with no outer waters", "equation": "[YF₄(H₂O)₃]⁻ ⇌ [YF₄(OH)(H₂O)₂]²⁻ + H⁺", "known_error": "Against 184 pKa values of complexes and oxoacids that were measured, or follow from measured constants, ωB97M-V's values with no outer waters were 3.7 powers of ten off on average (61% of their mean size), with a mean error of −1.6. The other methods' average misses were: PBE0-D3(BJ) 3.7, r²SCAN-D4 3.6, LC-ωPBE-D3(BJ) 3.8, CCSD(T) 4.3 (on 98). Between like-charged cases that differ only in the ion or the ligand, the 1583 changes were off by 91% of their measured mean size, and 87% of the 1256 of a power of ten or more had the right sign. Within one oxidation state, the 564 changes were off by 118% of their measured mean size, and 85% of the 363 of a power of ten or more had the right sign. The check of ωB97M-V, whose marks were 2 powers of ten, 50% and 85%, was missed. For the 29 with this case's charges, the mean error was +2.8, with a standard deviation of 2.9. Too few have this ion or this ligand to give an error for those.", "pKa": {"ωB97M-V": 14.6, "PBE0-D3(BJ)": 17.2, "r²SCAN-D4": 16.0, "LC-ωPBE-D3(BJ)": 17.2, "CCSD(T)": 17.0}, "agreement": "The 5 methods agree in sign, and span 2.6, or 18% of ωB97M-V's value. They share the structures and the model of the water, whose errors aren't in that spread.", "in_another_continuum": {"ωB97M-V in C-PCM": 15.4}}], "free_energy's_parts_kJ_per_mol": {"ωB97M-V energy in a vacuum": 1766.1, "ωB97M-V SMD solvation": -522.4, "the protons' cited hydration": -1112.5, "B3LYP-D4 nuclear motion, with spin and symmetry": -47.9, "total with no outer waters": 83.2, "ωB97M-V change to the model with outer waters": -17.7, "total with 12 outer waters": 65.5}, "species": [{"species": "[YF₄(H₂O)₃]⁻", "spin": "singlet", "coordination_number": 7, "shape": "distorted capped trigonal prismatic", "opposite_each_other": ["F and H₂O", "F and H₂O"], "bonds_to_the_centre": [{"donor": "F", "B3LYP-D4_lengths_Å": [2.139, 2.143, 2.148, 2.253], "ωB97M-V_bond_orders": [0.56, 0.56, 0.54, 0.39]}, {"donor": "H₂O", "B3LYP-D4_lengths_Å": [2.474, 2.586, 2.594], "ωB97M-V_bond_orders": [0.25, 0.2, 0.2]}], "ωB97M-V_charges_e": {"Y": 1.44, "F, on average": -0.68, "H₂O, on average": 0.1}, "most_positive_proton": {"on": "O", "ωB97M-V_charge_e": 0.429, "B3LYP-D4_bond_length_Å": 0.97}, "ωB97M-V_levels_eV": {"highest filled": -11.405, "lowest empty": 0.666}, "ωB97M-V_dipole_D": 10.27, "ωB97M-V_SMD_solvation_energy_kJ_per_mol": -357.9, "CCSD_T1_diagnostic": 0.0139, "B3LYP-D4_zero_point_energy_kJ_per_mol": 201.7, "symmetry_number": 0.5, "searched": {"relaxations by the learned potential": 352, "constitutions ranked by DFT": 20, "forms that DFT began to relax": 10}, "other_forms": [{"form": "[YF₄(H₂O)₂]⁻", "spin": "singlet", "shape": "octahedral", "donors": {"F": 4, "H₂O": 2}, "free_energy_above_it_with_no_outer_waters_kJ_per_mol": {"ωB97M-V": -15.9, "PBE0-D3(BJ)": -19.6, "r²SCAN-D4": -11.3, "LC-ωPBE-D3(BJ)": -22.9}}, {"form": "[YF₄(H₂O)]⁻", "spin": "singlet", "shape": "trigonal bipyramidal", "donors": {"F": 4, "H₂O": 1}, "free_energy_above_it_with_no_outer_waters_kJ_per_mol": {"ωB97M-V": -6.2, "PBE0-D3(BJ)": -16.4, "r²SCAN-D4": -1.9, "LC-ωPBE-D3(BJ)": -18.3}}], "B3LYP-D4_harmonic_wavenumbers_cm⁻¹": "35 42 71 80 91 108 116 124 128 134 146 160 182 220 238 258 264 277 340 361 369 391 394 412 430 564 616 1554 1559 1562 3616 3634 3763 3817 3818 3842", "B3LYP-D4_atoms_Å": "Y 0.000 0.000 0.000; F 1.961 0.641 -0.580; F 0.629 -2.046 -0.186; F -0.641 0.139 -2.036; F -1.754 1.310 0.531; O -2.238 -1.256 0.319; O 0.530 2.015 1.546; O 0.028 -0.699 2.373; H -2.623 -1.652 -0.477; H -2.655 -0.375 0.403; H -0.404 2.276 1.419; H 1.056 2.702 1.110; H 0.498 -0.108 2.983; H 0.345 -1.593 2.576", "forms_compared_with_outer_waters": {"about": "Each is from its own search, and as DFT left it. Their free energies are by ωB97M-V and the learned potential's vibrations, and are unsure by about 10 kJ/mol. ", "forms": [{"form": "[YF₄(H₂O)₃]⁻", "spin": "singlet", "shape": "capped trigonal prismatic", "donors": {"F": 4, "H₂O": 3}, "free_energy_kJ_per_mol": 0}, {"form": "[YF₄(H₂O)₂]⁻", "spin": "singlet", "shape": "octahedral", "donors": {"F": 4, "H₂O": 2}, "free_energy_kJ_per_mol": 20}]}, "its_clusters_with_outer_waters": [{"hydrogen_bonds_given_to_the_outer_waters": 6, "hydrogen_bonds_taken_from_them": 10, "ωB97M-V_charge_on_them_e": -0.24, "B3LYP-D4_bonds_to_the_centre_Å": {"F": [2.195, 2.211, 2.211, 2.249], "H₂O": [2.414, 2.427, 2.503]}, "ωB97M-V_chemical_potential_less_that_with_no_outer_waters_kJ_per_mol": -68.5}], "the_first_cluster's_B3LYP-D4_atoms_Å": "Y 0.000 0.000 0.000; F 2.132 -0.454 -0.370; F -0.102 -2.095 0.810; F 0.162 1.033 -1.948; F -1.911 0.545 0.933; O -1.449 -1.233 -1.506; O 0.290 2.334 0.542; O 0.976 0.118 2.301; H -1.374 -2.214 -1.477; H -1.418 -0.973 -2.456; H -0.089 2.626 1.397; H 1.165 2.786 0.414; H 1.771 0.686 2.258; H 1.331 -0.775 2.551; O -0.839 0.137 4.469; H -0.188 0.232 3.740; H -1.677 -0.113 4.009; O -1.547 2.604 2.648; H -1.307 2.164 3.480; H -1.815 1.860 2.061; O 2.742 3.361 -0.003; H 2.695 3.065 -0.947; H 3.192 2.623 0.465; O -0.870 -3.890 -0.980; H -1.599 -4.420 -0.622; H -0.521 -3.381 -0.211; O 3.506 1.061 1.333; H 3.132 0.422 0.678; H 4.369 0.708 1.591; O 2.385 2.386 -2.566; H 1.521 1.950 -2.373; H 3.008 1.626 -2.597; O -3.058 -0.693 3.007; H -2.733 -1.619 2.910; H -2.722 -0.247 2.196; O 3.801 -0.027 -2.383; H 3.206 -0.248 -1.625; H 4.689 0.021 -2.000; O -1.000 -0.112 -3.993; H -0.523 0.463 -3.344; H -1.726 0.433 -4.333; O -0.155 -2.494 4.888; H -0.105 -2.788 5.810; H -0.388 -1.532 4.908; O -1.791 -3.156 2.685; H -1.204 -2.803 1.982; H -1.256 -3.076 3.503; O 1.691 -2.463 2.799; H 1.082 -2.583 2.040; H 1.126 -2.597 3.592"}, {"species": "[YF₄(OH)(H₂O)₂]²⁻", "spin": "singlet", "coordination_number": 7, "shape": "pentagonal bipyramidal", "opposite_each_other": ["F and H₂O", "F and OH"], "bonds_to_the_centre": [{"donor": "F", "B3LYP-D4_lengths_Å": [2.16, 2.18, 2.216, 2.243], "ωB97M-V_bond_orders": [0.53, 0.5, 0.46, 0.4]}, {"donor": "OH", "B3LYP-D4_lengths_Å": [2.243], "ωB97M-V_bond_orders": [0.56]}, {"donor": "H₂O", "B3LYP-D4_lengths_Å": [2.658, 2.731], "ωB97M-V_bond_orders": [0.18, 0.17]}], "ωB97M-V_charges_e": {"Y": 1.37, "F, on average": -0.69, "H₂O, on average": 0.04, "OH": -0.67}, "most_positive_proton": {"on": "O", "ωB97M-V_charge_e": 0.415, "B3LYP-D4_bond_length_Å": 0.969}, "ωB97M-V_levels_eV": {"highest filled": -9.919, "lowest empty": 0.761}, "ωB97M-V_dipole_D": 4.96, "ωB97M-V_SMD_solvation_energy_kJ_per_mol": -880.3, "CCSD_T1_diagnostic": 0.0146, "B3LYP-D4_zero_point_energy_kJ_per_mol": 168.8, "symmetry_number": 1, "searched": {"relaxations by the learned potential": 352, "constitutions ranked by DFT": 21, "forms that DFT began to relax": 18}, "other_forms": [{"form": "[YF₄(OH)(H₂O)]²⁻", "spin": "singlet", "shape": "octahedral", "donors": {"F": 4, "H₂O": 1, "OH": 1}, "free_energy_above_it_with_no_outer_waters_kJ_per_mol": {"ωB97M-V": -15.8, "PBE0-D3(BJ)": -16.7, "r²SCAN-D4": -8.9, "LC-ωPBE-D3(BJ)": -21.0}}, {"form": "[YF₄(OH)]²⁻", "spin": "singlet", "shape": "trigonal bipyramidal", "donors": {"F": 4, "OH": 1}, "free_energy_above_it_with_no_outer_waters_kJ_per_mol": {"ωB97M-V": -13.5, "PBE0-D3(BJ)": -21.4, "r²SCAN-D4": -7.0, "LC-ωPBE-D3(BJ)": -24.2}}], "B3LYP-D4_harmonic_wavenumbers_cm⁻¹": "20 42 50 68 95 104 118 126 128 159 166 176 223 238 311 313 314 344 356 359 372 378 382 415 669 750 1569 1572 3421 3521 3816 3817 3826", "B3LYP-D4_atoms_Å": "Y 0.000 0.000 0.000; F -2.080 -0.493 0.308; F 0.438 -2.105 0.538; F -0.062 -0.503 -2.120; F 1.146 1.857 -0.518; O 2.534 -0.788 -0.137; O 0.271 0.694 2.115; O -1.360 2.249 -0.745; H 2.107 -1.595 0.227; H 3.072 -0.431 0.586; H -0.110 0.199 2.853; H -0.406 2.504 -0.720; H -1.761 2.671 0.029", "forms_compared_with_outer_waters": {"about": "Each is from its own search, and as DFT left it. Their free energies are by ωB97M-V and the learned potential's vibrations, and are unsure by about 10 kJ/mol. ", "forms": [{"form": "[YF₄(OH)(H₂O)]²⁻", "spin": "singlet", "shape": "octahedral", "donors": {"F": 4, "OH": 1, "H₂O": 1}, "free_energy_kJ_per_mol": 0}, {"form": "[YF₄(OH)(H₂O)₂]²⁻", "spin": "singlet", "shape": "pentagonal bipyramidal", "donors": {"F": 4, "H₂O": 2, "OH": 1}, "free_energy_kJ_per_mol": 33}]}, "its_clusters_with_outer_waters": [{"its_form_in_this_cluster": {"form": "[YF₄(OH)(H₂O)]²⁻", "spin": "singlet", "shape": "octahedral", "donors": {"F": 4, "OH": 1, "H₂O": 1}}, "hydrogen_bonds_given_to_the_outer_waters": 3, "hydrogen_bonds_taken_from_them": 11, "ωB97M-V_charge_on_them_e": -0.59, "B3LYP-D4_bonds_to_the_centre_Å": {"F": [2.182, 2.198, 2.207, 2.223], "OH": [2.253], "H₂O": [2.434]}, "ωB97M-V_chemical_potential_less_that_with_no_outer_waters_kJ_per_mol": -93.2}], "the_first_cluster's_B3LYP-D4_atoms_Å": "Y 0.000 0.000 0.000; F -1.847 0.212 1.143; F -0.166 -2.193 -0.180; F -1.146 0.071 -1.903; F 0.349 2.166 0.138; O 3.981 -0.335 1.519; O 1.328 -0.382 1.780; O -0.895 3.753 1.887; H 4.120 -1.227 1.132; H 2.985 -0.296 1.639; H 1.322 -1.314 2.052; H -0.390 3.218 1.231; H -1.201 3.075 2.535; O -3.382 1.462 -2.230; H -2.558 0.921 -2.156; H -3.735 1.470 -1.308; O 1.895 0.116 -1.523; H 2.688 0.628 -1.202; H 1.592 0.565 -2.353; O 2.976 -2.385 -2.106; H 2.176 -2.956 -2.187; H 2.606 -1.486 -1.949; O 3.956 -2.891 0.359; H 4.682 -3.530 0.313; H 3.655 -2.751 -0.581; O 0.563 -3.763 -2.165; H 0.609 -4.665 -1.814; H 0.223 -3.212 -1.416; O -4.062 1.596 0.461; H -3.268 1.088 0.745; H -3.796 2.544 0.541; O 0.550 1.311 -3.587; H 0.496 2.208 -3.175; H -0.183 0.827 -3.143; O -2.475 4.001 -2.225; H -2.886 4.523 -2.929; H -2.834 3.075 -2.322; O 4.041 1.393 -0.529; H 4.834 1.247 -1.066; H 4.129 0.768 0.245; O -3.210 4.248 0.483; H -2.363 4.128 0.982; H -2.946 4.274 -0.463; O 1.038 0.990 3.999; H 1.571 1.793 3.901; H 1.182 0.473 3.141; O 1.464 -3.498 1.562; H 0.852 -3.079 0.918; H 2.355 -3.348 1.179; O 0.284 3.636 -2.107; H -0.676 3.834 -2.198; H 0.345 3.136 -1.260; O -1.614 1.574 3.478; H -0.684 1.373 3.746; H -1.747 1.028 2.671"}], "run_times": ["a search by a learned potential (OrbMol-v2, with a cheap continuum), with single points by B3LYP-D4 in C-PCM water in PySCF, 2 runs (3 to 17 atoms): 18 to 233 s each on 8 vCPUs (AMD EPYC).", "relaxation of the likeliest forms by B3LYP-D4 in C-PCM water, in PySCF, 4 runs (17 to 20 atoms): 147 to 596 s each on 8 vCPUs (AMD EPYC).", "a search by a learned potential (OrbMol-v2, with a cheap continuum), with single points and forces by B3LYP-D4 in C-PCM water in PySCF, 2 runs (19 to 20 atoms): 272 to 302 s each on 8 vCPUs (AMD EPYC).", "relaxation of the likeliest forms by B3LYP-D4 in C-PCM water, in PySCF (3 atoms): 17 s on 4 vCPUs (AMD EPYC).", "vibrations by B3LYP-D4 in C-PCM water, in PySCF, 5 runs (3 to 11 atoms): 5 to 273 s each on 4 vCPUs (AMD EPYC, Intel Xeon).", "def2-TZVPD single points in PySCF, in four functionals in SMD water, and in ωB97M-V also in C-PCM and a vacuum, 11 runs (3 to 14 atoms): 11 to 312 s each on 4 vCPUs (AMD EPYC).", "vibrations by B3LYP-D4 in C-PCM water, in PySCF, 2 runs (13 to 14 atoms): 140 to 160 s each on 16 vCPUs (AMD EPYC).", "a search for forms with more bound waters by a learned potential (OrbMol-v2, with a cheap continuum), with single points by B3LYP-D4 in C-PCM water in PySCF, 2 runs (19 to 20 atoms): 82 to 111 s each on 8 vCPUs (AMD EPYC).", "a search of outer waters by a learned potential (OrbMol-v2, with a cheap continuum), 6 runs (46 to 56 atoms): 587 to 1,211 s each on 32 vCPUs (AMD EPYC, Intel Xeon).", "relaxation with outer waters by B3LYP-D4 in C-PCM water, in PySCF, 9 runs (46 to 56 atoms): 479 to 3,983 s each on 16 vCPUs (AMD EPYC, Intel Xeon).", "def2-TZVPD single points in PySCF, in three functionals in SMD water, 4 runs (46 to 50 atoms): 681 to 980 s each on 16 vCPUs (AMD EPYC).", "def2-TZVPD single points in PySCF, in three functionals in SMD water, 2 runs (55 to 56 atoms): 799 to 1,109 s each on 32 vCPUs (AMD EPYC).", "vibrations with outer waters by B3LYP-D4 in C-PCM water, in PySCF, 4 runs (50 to 55 atoms): 1,445 to 2,907 s each on 32 vCPUs (AMD EPYC, Intel Xeon).", "a search by a learned potential (OrbMol-v2, with a cheap continuum and a closed-shell stand-in for the centre), with single points and forces by B3LYP-D4 in C-PCM water in PySCF (19 atoms): 477 s on 8 vCPUs (AMD EPYC).", "a search of outer waters by a learned potential (OrbMol-v2, with a cheap continuum), with a closed-shell stand-in for the centre, 3 runs (46 to 55 atoms): 931 to 1,440 s each on 32 vCPUs (AMD EPYC)."]}